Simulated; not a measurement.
{"formula": "Sr3WO6", "space_group": "Cc", "property": "surface energy and band edges", "of": {"face": "(1 0 -1)", "terminations": ["half a plane of O, with Sr at 0.26 Å beneath it as cut", "half a plane of O, with Sr at 1.00 Å beneath it as cut"]}, "method": {"name": "r²SCAN on a slab", "program": "dft"}, "notes": ["The cut leaves half of one plane on each side, and a face that ends in a whole plane can have very different values.", "The slab's two sides differ, so its energy and stress are their means, and any pair of numbers is in the order of the terminations.", "The slab is bare and stoichiometric. A learned potential (PET-OMat) chose its cut.", "The values leave out spin–orbit coupling.", "The remaining notes are on the crystal's structure and ground state.", "In a wide-gap oxide of Ti, V, Nb, Ta, Mo or W, the gap in r²SCAN is typically 0 to 15% below the measured edge of absorption, by our tests."], "caution": "Some of these results are doubtful; see the notes after them.", "structure": {"cell": {"a": 10.074, "b": 17.693, "c": 10.182, "beta": 108.66}, "sites": [["Sr", "4a", 0, 0.0674, 0], ["Sr", "4a", 0.0606, 0.259, 0.8729], ["Sr", "4a", 0.0664, 0.1046, 0.3821], ["Sr", "4a", 0.1001, 0.4251, 0.4006], ["Sr", "4a", 0.3269, 0.4051, 0.124], ["Sr", "4a", 0.335, 0.2645, 0.6063], ["Sr", "4a", 0.3382, 0.0918, 0.1838], ["Sr", "4a", 0.4192, 0.223, 0.9697], ["Sr", "4a", 0.4344, 0.0756, 0.5438], ["W", "4a", 0.2027, 0.0846, 0.7504], ["W", "4a", 0.2052, 0.4179, 0.7557], ["W", "4a", 0.2107, 0.2542, 0.2606], ["O", "4a", 0.0429, 0.382, 0.6104], ["O", "4a", 0.049, 0.0235, 0.7591], ["O", "4a", 0.0768, 0.156, 0.6282], ["O", "4a", 0.0905, 0.4148, 0.8762], ["O", "4a", 0.0923, 0.1701, 0.1723], ["O", "4a", 0.1028, 0.3165, 0.1215], ["O", "4a", 0.1184, 0.2708, 0.393], ["O", "4a", 0.1503, 0.4805, 0.1982], ["O", "4a", 0.2006, 0.137, 0.9156], ["O", "4a", 0.2052, 0.0276, 0.5826], ["O", "4a", 0.2728, 0.316, 0.8165], ["O", "4a", 0.3098, 0.4119, 0.6287], ["O", "4a", 0.3197, 0.1755, 0.3923], ["O", "4a", 0.3421, 0.333, 0.3598], ["O", "4a", 0.3403, 0.0122, 0.8515], ["O", "4a", 0.3435, 0.2375, 0.1661], ["O", "4a", 0.3542, 0.4579, 0.9083], ["O", "4a", 0.3646, 0.1434, 0.7425]], "relaxed_in": "r²SCAN", "starting_structure": "a calculated one from the Materials Project", "slab": {"atoms": 300, "thickness_A": 20.6, "surface_cell": {"a": 11.81, "b": 17.69, "gamma": 90.0}}}, "values": {"mean_surface_energy_J_per_m2": null, "ionisation_energy_eV": null, "electron_affinity_eV": null}, "ground_state": {"method": "r²SCAN", "program": "dft", "energy_above_hull_meV_per_atom": 0, "magnetic_order": "none"}, "notes_on_the_results": {"notes": ["As cut, the slab has an electric field inside, from a polar cut or from charge that passes between its sides, and it wasn't relaxed. Another termination of this face needn't have one. Such a field tilts a slab's levels, and makes its energy depend on its thickness. So its figures are unreliable, and none is given as a value.", "The cut breaks 22.0 Sr–O (2.38 to 3.15 Å) and 2.9 W–O (1.90 to 1.99 Å) bonds per nm², besides 1.0 Sr–O (3.30 Å) contacts, for the two new faces together."], "on_the_method": {"known_error": "None applies, since it gives no value."}}, "run_times": {"this_property": ["The learned potential PET-OMat, first guess at the structure, which DFT may not use (60 atoms): 21 s on 4 vCPUs (AMD EPYC).", "The learned potential PET-OMat, screening and relaxations of candidate slabs, 9 runs: from 10 s (at most 128 atoms) to 16 min (at most 200 atoms, 7 faces) on 16 vCPUs (AMD EPYC), summing to 46 min.", "r²SCAN single point, 27 runs: from 15 s (60 atoms, 12 k-points) to 25 min (180 atoms, 36 k-points, cell with vacuum) on 16 vCPUs (AMD EPYC), summing to 3.1 h.", "r²SCAN single point, 4 runs (300 atoms, 20 k-points, cell with vacuum): 31 to 42 min each on 32 vCPUs (Intel Xeon), summing to 2.5 h.", "r²SCAN relaxation in a fixed cell, 2 runs (4 k-points, cell with vacuum): 1.8 min (120 atoms, 7 steps) and 5.8 min (180 atoms, 14 steps) on 16 vCPUs (AMD EPYC).", "r²SCAN single point with band energies, 2 runs: 14 s (60 atoms, 8 k-points, bands at 1 k-point) and 7.0 min (180 atoms, 4 k-points, bands at 14 k-points, cell with vacuum) on 16 vCPUs (AMD EPYC).", "HSE06 single point (60 atoms, 8 k-points): 30 s on 32 vCPUs (AMD EPYC).", "Together these used 146 vCPU-hours.", "These runs were for 10 cuts of its faces together."]}}